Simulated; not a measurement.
{"formula": "Ra2Ge", "space_group": "Pnma", "property": "relaxed structure and formation energy", "method": {"name": "r²SCAN", "program": "dft", "known_error": "On alloys and other crystals with few anions or none in our tests, it missed measured formation enthalpies by 0.05 eV per atom and volumes by 1.5% on average."}, "notes": ["A learned potential took the relaxation's first steps, and DFT finished it. No distortion of lower symmetry was looked for, except any that an order of spins or orbitals brings, so the crystal may be unstable against one.", "The values with spin–orbit coupling rest on a further run, with no atom moved. All the others leave it out.", "The hull is built from a list of measured and predicted phases of these elements, in the same method. Most of those were relaxed by a learned potential and then loosely by DFT, which in a few left the potential's cell as it was.", "A label such as Ra1 counts that element's sites, in the structure's order.", "The formation energy is relative to bcc Ra and diamond Ge.", "Nearly all the compounds of Ra from which the hull is built are copies of like elements' compounds, so a missing competing phase is likelier than usual.", "Radium has no stable isotope, so this crystal is radioactive.", "Its two gaps alone don't show whether spin–orbit coupling has inverted the bands."], "caution": "Some of these results are doubtful; see the notes after them.", "values": {"formation_energy_eV_per_atom": -0.475, "energy_above_hull_meV_per_atom": 0, "cohesive_energy_eV_per_atom": 2.74, "band_gap_eV": 0.0, "states_at_fermi_level_per_eV_per_atom": 0.007, "unenhanced_sommerfeld_coefficient_mJ_per_K2_per_mol_of_atoms": 0.016, "density_g_per_cm3": 6.74, "volume_Å3_per_atom": 43.1, "magnetic_order": "none", "formation_energy_with_spin_orbit_eV_per_atom": -0.479, "band_gap_with_spin_orbit_eV": 0.07, "dimensions_of_bonding": 3, "is_polar": false, "nearest_neighbours_Å": {"Ra–Ge": 3.45}, "neighbours": {"Ra1": "5 Ge (1 at 3.47, 2 at 3.72 and 2 at 4.24 Å) and 8 Ra at 4.09 to 4.52 Å", "Ra2": "4 Ge (1 at 3.45, 1 at 3.48 and 2 at 3.53 Å) and 8 Ra at 4.09 to 4.49 Å", "Ge": "9 Ra (7 at 3.45 to 3.72 and 2 at 4.24 Å)"}, "lowest_mixture_of_other_formulas": [{"formula": "Ra5Ge3", "space_group": "P4/ncc", "share_of_atoms": 0.889, "formation_energy_eV_per_atom": -0.477, "structure_is_by_analogy": true}, {"formula": "Ra", "share_of_atoms": 0.111}], "energy_above_that_mixture_meV_per_atom": -51}, "structure": {"cell": {"a": 8.786, "b": 5.602, "c": 10.51}, "sites": [["Ra", "4c", 0.0191, 0.25, 0.1678], ["Ra", "4c", 0.1428, 0.25, 0.5824], ["Ge", "4c", 0.2478, 0.25, 0.8991]], "relaxed_in": "r²SCAN", "before_relaxation": {"source": "a guess, made by putting other elements into another crystal's structure, with its cell estimated from like compounds, by learned potentials and a fit to DFT's volumes", "space_group": "Pnma", "cell": {"a": 8.969, "b": 5.276, "c": 10.958}, "sites": [["Ra", "4c", 0.0266, 0.25, 0.1688], ["Ra", "4c", 0.1428, 0.25, 0.5714], ["Ge", "4c", 0.2479, 0.25, 0.8794]]}}, "notes_on_the_results": {"notes": ["The states at the Fermi level are averaged over about 0.1 eV. The mesh of k-points doesn't resolve so few, so they and the Sommerfeld coefficient are only rough.", "Another structure of this formula, one built by analogy with a form of Ca₂Ge, in space group Fm-3m, lies 23 meV per atom above the crystal.", "The relaxed crystal is itself among the listed phases, one built by analogy with a form of Ba₂Ge.", "No moments survive from a start with parallel spins.", "Any gap is under 0.05 eV, as the valence and conduction bands touch or nearly do.", "Its bands, in r²SCAN, touch or overlap only slightly, and that functional can close a real gap."]}, "run_times": {"relaxation_and_ground_state": ["The learned potential PET-MAD, first guess at the structure, which DFT may not use (12 atoms): 22 s on 4 vCPUs (Intel Xeon).", "r²SCAN single point, 3 runs (12 atoms): from 42 s (72 k-points, light settings) to 2.0 min (72 k-points, spin-polarised, light settings) on 4 vCPUs (Intel Xeon), summing to 4.3 min.", "r²SCAN relaxation, 3 runs (12 atoms): from 56 s (200 k-points, 2 steps) to 2.4 min (90 k-points, 10 steps) on 16 vCPUs (Intel Xeon), summing to 4.4 min.", "r²SCAN single point with band energies (12 atoms, 90 k-points, bands at 114 k-points): 68 s on 16 vCPUs (Intel Xeon).", "r²SCAN single point with band energies (12 atoms, 90 k-points, bands at 4 k-points): 85 s on 4 vCPUs (Intel Xeon).", "r²SCAN single point with density of states (12 atoms, 54 k-points, 432-point k-mesh for the density of states): 48 s on 16 vCPUs (Intel Xeon).", "r²SCAN+SOC single point with density of states (12 atoms, 54 k-points, 432-point k-mesh for the density of states): 14 min on 16 vCPUs (Intel Xeon).", "r²SCAN+SOC single point with band energies, 2 runs (12 atoms, 54 k-points): 3.7 min (bands at 12 k-points) and 16 min (with a search for the band edges over many further k-points) on 16 vCPUs (Intel Xeon).", "Together these used 11 vCPU-hours."]}}